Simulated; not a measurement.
{"formula": "CoNiSi4", "space_group": "P4/mmm", "property": "core-level shift in X-ray photoemission", "of": {"line": "Ni 2p", "reference": "NiAl, in space group 221"}, "method": {"name": "r²SCAN without spin–orbit coupling, with a core electron lifted to the Fermi level on one atom in a supercell of 48 atoms, and the valence electrons relaxed (ΔSCF). Our own script subtracts the reference crystal's result", "program": "VASP 6.6.1", "known_error": "In our tests on 43 lines of metals it missed the measured shifts by 0.3 eV on average, and Pd's and Pt's in intermetallics were about 0.6 too high."}, "notes": ["A positive shift is a higher binding energy than the reference's. The initial-state part is from the level's depth in the ground state, and the screening part is positive where the hole is screened less well than in the reference. Satellites, vibrations and surfaces are left out.", "The level's depth is from the crystal's own cell, and the screening part from two runs of the supercell with the same settings, with the hole and without. There the hole's atom is a species of its own, and the others may have softer PAW files.", "The reference was calculated at its measured structure."], "caution": "Some of these results are doubtful; see the notes after them.", "values": {"binding_energy_from_the_fermi_level_eV": 854.21, "binding_energy_shift_eV": 1.41, "initial_state_part_eV": 1.16, "screening_part_eV": 0.25, "counted_from": "the Fermi level", "reference_counted_from": "the Fermi level"}, "structure": {"cell": {"a": 3.773, "c": 5.33}, "sites": [["Co", "1a", 0, 0, 0], ["Ni", "1d", 0.5, 0.5, 0.5], ["Si", "4i", 0, 0.5, 0.2458]], "relaxed_in": "r²SCAN", "starting_structure": "an ordered model of a disordered alloy, made by putting other elements into a structure from the Materials Project or the Crystallography Open Database and relaxing it with the learned potential PET-OMat"}, "ground_state": {"method": "r²SCAN", "program": "our DFT code", "energy_above_hull_meV_per_atom": 0, "magnetic_order": "none"}, "notes_on_the_results": {"notes": ["The supercell has few carriers with which to screen the hole, and its Fermi level rises by 0.3 eV, so the energy may be too high by up to that much."]}, "run_times": {"this_property": ["VASP, r²SCAN ground state with its core levels, 2 runs: 33 s (2 atoms, 8,788 k-points) and 48 s (6 atoms, 1,134 k-points) on 16 vCPUs (Intel Xeon).", "VASP, r²SCAN ΔSCF core-level binding energy from a ground state and a core-hole run, 2 runs: 3.7 min (32 atoms, 4×4×4 k-mesh) and 8.3 min (48 atoms, 32 k-points) on 16 vCPUs (AMD EPYC).", "Together these used 3.5 vCPU-hours.", "Its runs, timed or not, include those on its reference."]}}